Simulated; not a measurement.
{"property": "how strain changes a point defect's energies", "host": "fluorite-type NiSi2", "formula": "NiSi2", "defect": "Cu on a site of Ni", "symbol": "Cu_Ni", "method": "Plane-wave PAW DFT, in a supercell of 96 sites with 6×6×6 k-points, Methfessel–Paxton smearing of 0.2 eV and the defect's own symmetry, at 0 K and without vibrations, dispersion or spin–orbit coupling. It started on that site and was rattled and relaxed, and no other site was searched. PBEsol relaxed the atoms to 0.005 eV/Å without strain, and to 0.01 at each strain of the series. r²SCAN and RPBE each moved the atoms again, without strain. Each method has its own lattice and elastic constants, and its cutoff's middle is 390 eV in PBEsol, 570 eV in r²SCAN and 390 eV in RPBE. Each relaxed cell was searched for lower electronic states of that symmetry. A strained one starts from the unstrained structure and magnetic order, so another form may come lower under strain. Dipoles come from the stress less the perfect supercell's, averaged over the defect's own symmetry.", "known_error": "On about 4×4×4 k-points the main method (PBEsol, or RPBE in Fe, Co and Ni) missed 63 measured volumes of solutes and vacancies in elemental metals by just over 25% of their mean size on average, with every clear sign right, which narrowly fails a mark that was set beforehand. It was worst in iron and for both vacancies that were checked, whose contractions came out about twice the measured ones. No compound was checked. The series' departures from straight lines depend on the k-mesh, and are unsure.", "definitions": "Strain and stress are positive in tension. The conventional cell's a lies along x and its b in the plane of x and y, and tensors are listed as xx, yy, zz, yz, xz and xy. The elastic dipole is minus the formation energy's slope in the strain, with the atoms' chemical potentials fixed. The relaxation volume is that energy's slope in the pressure, where 1 Å³ is 6.24 meV/GPa. It's the crystal's change of volume at a fixed number of sites. An atom's listed neighbours are only its nearest, and may leave out bonds that are over about a tenth longer. Under biaxial strain the crystal is a film on the named plane with a free face, and under uniaxial stress a bar along the named direction with free sides, both by linear elasticity.", "notes": [], "host_crystal": {"space_group": "Fm-3m", "a_b_c_Å": {"PBEsol": [5.39, 5.39, 5.39], "r²SCAN": [5.386, 5.386, 5.386], "RPBE": [5.479, 5.479, 5.479]}, "volume_per_atom_Å3": {"PBEsol": 13.05, "r²SCAN": 13.02, "RPBE": 13.7}, "bulk_modulus_GPa": {"PBEsol": 160, "r²SCAN": 162, "RPBE": 138}, "elastic_constants_in_PBEsol_GPa": {"C11": 198, "C12": 141, "C44": 81}}, "structure_in_PBEsol": {"point_group_within_0.04_Å": "m-3m", "in_words": "One Cu has 8 Si at 2.38 Å, and lies on a site of Ni, which in the perfect crystal has 8 neighbours at a mean 2.33 Å.", "nearest_atoms_Å": ["Cu 0.00 0.00 0.00", "Si 1.37 1.37 1.37", "Si -1.37 1.37 -1.37", "Si -1.37 -1.37 1.37", "Si -1.37 -1.37 -1.37", "Si 1.37 1.37 -1.37", "Si 1.37 -1.37 1.37", "Si 1.37 -1.37 -1.37", "Si -1.37 1.37 1.37"]}, "Bader_charges_and_volumes_in_PBEsol": "Cu -0.70 e and 13.2 Å³; the perfect host's Ni -0.98 e and 13.4 Å³; the perfect host's Si +0.49 e and 12.9 Å³", "elastic_dipole_eV": {"PBEsol": [4.9, 4.9, 4.9, 0.0, 0.0, 0.0], "r²SCAN": [5.3, 5.3, 5.3, 0.0, 0.0, 0.0], "RPBE": [4.7, 4.7, 4.7, 0.0, 0.0, 0.0]}, "relaxation_volume_Å3": {"PBEsol": 4.9, "r²SCAN": 5.2, "RPBE": 5.5}, "slopes_of_the_formation_energy": {"meV_per_%_of_biaxial_strain": {"(0 0 1)": {"PBEsol": -28, "r²SCAN": -32, "RPBE": -28}}, "meV_per_%_of_strain_under_uniaxial_stress": {"[1 0 0]": {"PBEsol": -8, "r²SCAN": -10, "RPBE": -8}}}, "agreement_of_the_methods": "Each of the defect's volumes and slopes has 3 methods. Of the 3 that aren't close to zero, they agree on every sign, and their range is a median 15% of the largest size.", "series_in_PBEsol": {"hydrostatic_pressure": {"volume_change_%": [-1.5, 0.0, 1.5], "pressure_GPa": [2.49, 0.0, -2.32], "defect": {"change_in_formation_energy_meV": [74, 0, -73], "mean_distance_from_Cu_to_its_8_nearest_Si_Å": [2.367, 2.379, 2.392]}}, "biaxial_strain_on_(0 0 1)": {"strain_%": [-2.0, -1.0, 0.0, 1.0, 2.0], "stress_GPa": [-3.0, -1.44, 0.0, 1.37, 2.76], "volume_change_per_unit_strain": 0.57, "defect": {"change_in_formation_energy_meV": [24, 16, 0, -39, -85], "mean_distance_from_Cu_to_its_8_nearest_Si_Å": [2.371, 2.375, 2.379, 2.385, 2.392]}}, "uniaxial_stress_along_[1 0 0]": {"strain_%": [-1.0, 0.0, 1.0], "stress_GPa": [-0.8, 0.0, 0.81], "volume_change_per_unit_strain": 0.17, "defect": {"change_in_formation_energy_meV": [4, 0, -13], "mean_distance_from_Cu_to_its_8_nearest_Si_Å": [2.378, 2.379, 2.381]}}}, "run_times": ["PBEsol relaxation, in the DFT code (96 atoms): 36 s on 16 vCPUs (AMD EPYC).", "PBEsol relaxation and search for lower states of the perfect supercell, in the DFT code (96 atoms): 55 s on 16 vCPUs (AMD EPYC).", "PBEsol relaxation and search for lower states, in the DFT code (96 atoms): 111 s on 16 vCPUs (AMD EPYC).", "PBEsol relaxations and searches for lower states under strain of the perfect supercell, in the DFT code, 3 runs (96 atoms): 97 to 246 s each on 16 vCPUs (AMD EPYC).", "PBEsol relaxations and searches for lower states under strain, in the DFT code, 3 runs (96 atoms): 217 to 678 s each on 16 vCPUs (AMD EPYC).", "r²SCAN relaxation and search for lower states of the perfect supercell, in the DFT code (96 atoms): 91 s on 16 vCPUs (AMD EPYC).", "r²SCAN relaxation and search for lower states, in the DFT code (96 atoms): 207 s on 16 vCPUs (AMD EPYC).", "RPBE relaxation and search for lower states of the perfect supercell, in the DFT code (96 atoms): 55 s on 16 vCPUs (AMD EPYC).", "RPBE relaxation and search for lower states, in the DFT code (96 atoms): 131 s on 16 vCPUs (AMD EPYC)."]}